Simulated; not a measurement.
{"formula": "YPtAl2", "space_group": "Cmcm", "property": "Bader charges", "method": {"name": "r²SCAN, with Bader's analysis of the density", "program": "our DFT code", "known_error": "In our tests on over 100 crystals, our DFT code's and VASP's mean charges of an element differed by 0.01 e in the median, and by about 0.3 e at most, in perchlorates, where our DFT code's match a calculation with all the electrons."}, "notes": ["A Bader charge is not an oxidation state: in a salt it's usually smaller, and in an alloy it also counts how the atoms share the space.", "Our own script averages the atoms' charges, and gives any maximum of the density on a bond between two like atoms of a non-metal or metalloid to those atoms.", "Electrons between the atoms, as in an electride, count as an atom's unless the density has a maximum there.", "The values leave out spin–orbit coupling."], "values": {"mean_charges_e": {"Y": 1.67, "Pt": -4.01, "Al": 1.17}, "mean_basin_volumes_Å3": {"Y": 15.8, "Pt": 36.1, "Al": 12.1}}, "structure": {"cell": {"a": 4.228, "b": 10.358, "c": 6.949}, "sites": [["Y", "4c", 0, 0.0683, 0.25], ["Pt", "4c", 0, 0.7874, 0.25], ["Al", "8f", 0, 0.3506, 0.0544]], "relaxed_in": "r²SCAN", "starting_structure": "a calculated one from the Alexandria database"}, "ground_state": {"method": "r²SCAN", "program": "our DFT code", "energy_above_hull_meV_per_atom": 0, "magnetic_order": "none"}, "run_times": {"this_property": ["Our DFT code, r²SCAN single point with Bader charges (8 atoms, 576 k-points): 23 s on 4 vCPUs (AMD EPYC)."]}}